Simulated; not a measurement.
{"formula": "La6BiAs2Te3", "space_group": "C2/m", "property": "electric field gradients and quadrupole couplings", "method": {"name": "r²SCAN+rVV10", "program": "dft", "known_error": "In our tests on 74 crystals, 83 quadrupole couplings of various elements lay typically 10% from the measured ones, and within 25% four times in five, though small ones can be far off."}, "notes": ["The gradients are for atoms at rest. Vzz is the tensor's principal value of largest size. A coupling is the size of eQVzz/h, for the isotope's tabulated quadrupole moment Q (Stone, IAEA, INDC(NDS)-0833, 2021, and for Bi arXiv:2503.19488). A site's number counts its element's sites in the structure's order. The gradients are calculated with harder PAW data than usual, which can change the gradients at elements other than Bi by about a tenth.", "Spin–orbit coupling is left out, which can move the gradients at and beside Bi and Te. In our tests it moved some heavy elements' by next to nothing, and Bi's in Bi₂Se₃ by over half."], "caution": "Some of these results are doubtful; see the notes after them.", "structure": {"cell": {"a": 19.751, "b": 4.5, "c": 9.099, "beta": 103.85}, "sites": [["La", "4i", 0.1689, 0, 0.1068], ["La", "4i", 0.1731, 0, 0.5696], ["La", "4i", 0.4907, 0, 0.7446], ["Bi", "2a", 0, 0, 0], ["As", "4i", 0.3318, 0, 0.6643], ["Te", "2c", 0, 0, 0.5], ["Te", "4i", 0.3368, 0, 0.1661]], "relaxed_in": "r²SCAN+rVV10", "starting_structure": "a calculated one from the Alexandria database"}, "values": {"sites": {"La1": {"Vzz_1e21_V_per_m2": -0.62, "asymmetry": 0.11, "isotope": "139La", "quadrupole_coupling_size_MHz": 3.07, "highest_NQR_line_MHz": 0.657}, "La2": {"Vzz_1e21_V_per_m2": 0.78, "asymmetry": 0.76, "isotope": "139La", "quadrupole_coupling_size_MHz": 3.86, "highest_NQR_line_MHz": 0.777}, "La3": {"Vzz_1e21_V_per_m2": 0.74, "asymmetry": 0.68, "isotope": "139La", "quadrupole_coupling_size_MHz": 3.67, "highest_NQR_line_MHz": 0.748}, "Bi": {"Vzz_1e21_V_per_m2": 5.25, "asymmetry": 0.03, "Vzz_axis": "at 64° to its shortest bond (to La)", "isotope": "209Bi", "quadrupole_coupling_size_MHz": 53.6, "highest_NQR_line_MHz": 8.93}, "As": {"Vzz_1e21_V_per_m2": 0.97, "asymmetry": 0.82, "isotope": "75As", "quadrupole_coupling_size_MHz": 7.32, "highest_NQR_line_MHz": 4.04}, "Te1": {"Vzz_1e21_V_per_m2": 3.39, "asymmetry": 0.43}, "Te2": {"Vzz_1e21_V_per_m2": -2.0, "asymmetry": 0.33}}}, "ground_state": {"method": "r²SCAN+rVV10", "program": "dft", "energy_above_hull_meV_per_atom": 13, "magnetic_order": "none"}, "notes_on_the_results": {"notes": ["At Bi, a coarser mesh of k-points changes the gradient by 6%.", "By Löwdin's projections, Bi's p orbital along the axis of Vzz holds 1.29 electrons, and the two across it 1.27 each on average. These counts move charge from anions to cations, so they compare only between sites with like neighbours, and to about 0.03 electron. In our tests an imbalance of under 0.2 electron followed the gradient poorly.", "At La1, La2, La3, As, Te1 and Te2, a coarser mesh of k-points may change the gradient by up to a quarter, or by 0.04 × 10²¹ V/m² where it is small.", "Where the asymmetry is near 1, Vzz's sign and axis say little."]}, "run_times": {"this_property": ["r²SCAN+rVV10 single point with electric field gradients, 2 runs (12 atoms, 800 eV cutoff): 67 s (270 k-points) and 93 s (525 k-points) on 16 vCPUs (AMD EPYC).", "r²SCAN+rVV10 single point (12 atoms, 270 k-points): 35 s on 16 vCPUs (AMD EPYC).", "Together these used 52 vCPU-minutes."]}}